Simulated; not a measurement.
{"formula": "KSn2Br5", "space_group": "I4/mcm", "property": "Bader charges", "method": {"name": "r²SCAN+rVV10, with Bader's analysis of the density", "program": "our DFT code", "known_error": "In our tests on over 100 crystals, our DFT code's and VASP's mean charges of an element differed by 0.01 e in the median, and by about 0.3 e at most, in perchlorates, where our DFT code's match a calculation with all the electrons."}, "notes": ["A Bader charge is not an oxidation state: in a salt it's usually smaller, and in an alloy it also counts how the atoms share the space.", "Our own script averages the atoms' charges, and gives any maximum of the density on a bond between two like atoms of a non-metal or metalloid to those atoms.", "The values leave out spin–orbit coupling.", "The remaining notes are on the crystal's structure and ground state.", "The gap of a halide in r²SCAN+rVV10 is typically 25 to 35% too narrow, by our tests."], "values": {"mean_charges_e": {"K": 0.86, "Sn": 1.18, "Br": -0.65}, "mean_basin_volumes_Å3": {"K": 21.7, "Sn": 23.1, "Br": 35.7}}, "structure": {"cell": {"a": 8.284, "c": 14.345}, "sites": [["K", "4a", 0, 0, 0.25], ["Sn", "8h", 0.1746, 0.6746, 0], ["Br", "4c", 0, 0, 0], ["Br", "16l", 0.162, 0.662, 0.3609]], "relaxed_in": "r²SCAN+rVV10", "starting_structure": "a calculated one from the Materials Project"}, "ground_state": {"method": "r²SCAN+rVV10", "program": "our DFT code", "energy_above_hull_meV_per_atom": 0, "magnetic_order": "none"}, "run_times": {"this_property": ["Our DFT code, r²SCAN+rVV10 single point with Bader charges (16 atoms, 75 k-points): 35 s on 4 vCPUs (AMD EPYC)."]}}